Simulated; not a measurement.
{"formula": "Ba2AgBi3", "space_group": "Pmm2", "property": "relaxed structure and formation energy", "method": {"name": "r²SCAN+rVV10", "program": "dft"}, "notes": ["A learned potential took the relaxation's first steps, and DFT finished it. No distortion of lower symmetry was looked for, except any that an order of spins or orbitals brings, so the crystal may be unstable against one.", "The hull is built from a list of measured and predicted phases of these elements, in the same method. Most of those were relaxed by a learned potential and then loosely by DFT, which in a few left the potential's cell as it was.", "In our tests the cohesive energies of 22 transition metals missed by 0.4 eV per atom on average, and a compound carries its elements' errors in proportion.", "Without spin–orbit coupling, which lowers free atoms of Tl, Pb, Bi and Po, the cohesive energy is too high.", "The states at the Fermi level are averaged over about 0.1 eV.", "A label such as Ba1 counts that element's sites, in the structure's order.", "The formation energy is relative to bcc Ba, fcc Ag and rhombohedral Bi.", "Our list of phases has no other structure of this formula, so none was compared."], "values": {"formation_energy_eV_per_atom": -0.706, "energy_above_hull_meV_per_atom": 98, "cohesive_energy_eV_per_atom": 3.25, "band_gap_eV": 0.0, "states_at_fermi_level_per_eV_per_atom": 0.34, "unenhanced_sommerfeld_coefficient_mJ_per_K2_per_mol_of_atoms": 0.8, "density_g_per_cm3": 7.64, "volume_Å3_per_atom": 36.58, "magnetic_order": "none", "formation_energy_with_spin_orbit_eV_per_atom": -0.703, "band_gap_with_spin_orbit_eV": 0.0, "states_at_fermi_level_with_spin_orbit_per_eV_per_atom": 0.36, "dimensions_of_bonding": 3, "is_polar": true, "nearest_neighbours_Å": {"Ag–Bi": 2.78, "Bi–Bi": 3.12, "Ba–Bi": 3.68}, "neighbours": {"Ba1": "10 Bi (4 at 3.76, 4 at 3.91 and 2 at 4.07 Å) and 2 Ag at 3.81 Å", "Ba2": "8 Bi (4 at 3.68, 2 at 3.73 and 2 at 3.87 Å) and 4 Ag at 3.86 Å", "Ag": "3 Bi (2 at 2.78 and 1 at 2.81 Å) and 6 Ba (2 at 3.81 and 4 at 3.86 Å)", "Bi1": "1 Ag at 2.81 Å, 2 Bi at 3.12 Å and 6 Ba (4 at 3.68 and 2 at 4.07 Å)", "Bi2": "3 Bi (2 at 3.12 and 1 at 3.17 Å) and 6 Ba (4 at 3.76 and 2 at 3.87 Å)", "Bi3": "2 Ag at 2.78 Å (129° apart), 1 Bi at 3.17 Å and 6 Ba (2 at 3.73 and 4 at 3.91 Å)"}, "lowest_mixture_of_other_formulas": [{"formula": "BaBi2", "space_group": "P2_1/m", "share_of_atoms": 0.5, "formation_energy_eV_per_atom": -0.817, "structure_is_by_analogy": true}, {"formula": "BaAgBi", "space_group": "P6_3/mmc", "share_of_atoms": 0.5, "formation_energy_eV_per_atom": -0.791, "structure_is_from": "the Materials Project"}], "energy_above_that_mixture_meV_per_atom": 98}, "structure": {"cell": {"a": 4.838, "b": 5.027, "c": 9.024}, "sites": [["Ba", "1a", 0, 0, 0], ["Ba", "1b", 0, 0.5, 0.4907], ["Ag", "1c", 0.5, 0, 0.6733], ["Bi", "1c", 0.5, 0, 0.3621], ["Bi", "1d", 0.5, 0.5, 0.1563], ["Bi", "1d", 0.5, 0.5, 0.8053]], "relaxed_in": "r²SCAN+rVV10", "before_relaxation": {"source": "a calculated one from the Alexandria database", "space_group": "Pmm2", "cell": {"a": 4.886, "b": 5.144, "c": 9.119}, "sites": [["Ba", "1a", 0, 0, 0], ["Ba", "1b", 0, 0.5, 0.491], ["Ag", "1c", 0.5, 0, 0.6729], ["Bi", "1c", 0.5, 0, 0.3583], ["Bi", "1d", 0.5, 0.5, 0.1565], ["Bi", "1d", 0.5, 0.5, 0.8069]]}}, "notes_on_the_results": {"notes": ["The values with spin–orbit coupling rest on a further run, with no atom moved. All the others leave it out. The coupling's change in the states at the Fermi level is only rough, above all near a band's edge, since its tetrahedra aren't corrected for the bands' curvature.", "No moments survive from a start with parallel spins."], "on_the_method": {"known_error": "On compounds with a large volume per atom in our tests, it missed measured formation enthalpies by 0.06 eV per atom and volumes by 1.7% on average. Its competing phases and elements may have used any of our builds. Put on one zero, their energies agreed within 0.13 meV per atom in nine of ten, but about one magnetic run in fifty ended in another state."}}, "run_times": {"relaxation_and_ground_state": ["The learned potential PET-MAD, first guess at the structure, which DFT may not use (6 atoms): 13 s on 4 vCPUs (AMD EPYC).", "r²SCAN+rVV10 single point, 3 runs (6 atoms): from 15 s (150 k-points, light settings) to 23 s (150 k-points, spin-polarised, light settings) on 4 vCPUs (AMD EPYC), summing to 58 s.", "r²SCAN+rVV10 relaxation, 2 runs (6 atoms): 15 s (180 k-points, 7 steps) and 17 s (392 k-points, 4 steps) on 16 vCPUs (AMD EPYC).", "r²SCAN+rVV10 single point with band energies (6 atoms, 192 k-points, bands at 210 k-points): 12 s on 16 vCPUs (AMD EPYC).", "r²SCAN+rVV10 single point with density of states (6 atoms, 108 k-points, 864-point k-mesh for the density of states): 13 s on 16 vCPUs (AMD EPYC).", "r²SCAN+rVV10+SOC single point with density of states (6 atoms, 108 k-points, 864-point k-mesh for the density of states): 27 s on 16 vCPUs (AMD EPYC).", "Together these used 27 vCPU-minutes."]}}